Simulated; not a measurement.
{"material": "amorphous SiO₂/largely crystalline HfO₂ with an oxide layer of 50% Mo and 50% Yb", "family": "dipole layers between amorphous silica and largely crystalline hafnia", "design": {"dopant": "Yb", "codopant": "Mo", "share": 50}, "added_cations_1e14_per_cm2": {"Mo": 3.63, "Yb": 3.63}, "method": "Learned potentials made this structure. NEP89 quenched the two films, and PET-MAD relaxed them, and then, with every mass set to 25 u, melted the middle of the stack at 5000 K, held it at 3200 K for 4.5 ps, cooled it to 1400 K in 9 ps and then to 100 K, and relaxed it. r²SCAN in VASP at 420 eV (PAW, Γ point, dipole correction) then relaxed it for up to 12 steps, towards 0.12 eV/Å. Atoms tagged 0 stayed where the potentials put them, and those tagged 2 moved as one body. A threshold shift is the vacuum step of a blank, which is the same stack with a layer of HfO₂, less this stack's. The learned potential is poor for open 4f shells, so it melted Lu in place of Yb, and only the DFT relaxation tells the two apart. There Yb is trivalent, with its 4f electrons held in the core, so their levels are left out of the gap. Our DFT code has no PAW file of Eu, Gd or Yb with 4f in the core, so VASP calculated these cells. The undoped ones are our DFT code's.", "check_against_measurements": "This method missed its check: for six elements, differences between mean shifts were 0.32 V off, where 0.25 was allowed and predicting no change gives 0.44. That supports a large change's direction, and not its size. The other quantities are unchecked. No measured shift was compared for Mo. No measured shift was compared for Yb.", "limits": "There is no silicon channel, gate metal or fixed charge, and the layer was put at the interface by hand. The potentials have no explicit long-range electrostatics. PET-MAD's energies favour large dipoles more than r²SCAN's do, so it probably exaggerates differences between layers. The slab's free faces can set its gap. The melt's height is fixed by an assumed volume for each oxide, which the added thickness mostly repeats.", "note": "This is one small glass. Its step scatters from glass to glass by 0.6 to 1.2 V, depending on the layer, so only the mean of many is a prediction. A state's shares are of its weight inside VASP's PAW spheres, and another division would give other shares.", "zero_of_the_shifts": "The blank only adds HfO₂ to HfO₂, which should shift nothing, yet its vacuum step lies 0.26 ± 0.05 V from that of the stack with no layer, for an unknown cause. So the zero of these shifts is unsure by about that much, and those from the blank were mostly more negative than the measured ones. This layer's mean shift is negative from the blank and positive from the stack with no layer, so the calculation doesn't show which way it moves a threshold.", "threshold_shift_of_all_cells_V": {"mean": -0.118, "standard_error": 0.078, "cells": 128, "mean_from_the_stack_with_no_layer": 0.147}, "r2SCAN": {"vacuum_step_hafnia_less_silica_eV": -1.292, "slab_gap_eV": 2.343, "highest_filled_state_shares": {"O": 0.94, "Si": 0.0, "Hf": 0.06, "Yb": 0.0, "Mo": 0.0}, "lowest_empty_state_shares": {"O": 0.22, "Si": 0.0, "Hf": 0.06, "Yb": 0.04, "Mo": 0.68}, "threshold_shift_V": -0.096, "largest_force_left_eV_per_angstrom": 0.438, "dopants": {"Mo": {"effective_coordination_number": 4.04, "oxygen_bond_angstrom": 1.798, "share_of_its_oxygens_on_Si": 0.06, "share_of_its_oxygens_on_Hf": 0.59}, "Yb": {"effective_coordination_number": 4.25, "oxygen_bond_angstrom": 2.142, "share_of_its_oxygens_on_Si": 0.35, "share_of_its_oxygens_on_Hf": 0.35}}, "Si_O_Si_bridges": 44, "oxygens_on_one_Si": 8, "O_O_bonds": 0}, "structure_from_the_learned_potentials": {"cell_angstrom": [10.5, 10.5, 30.0], "elements": "O O O Si O O Si Si O O O O O O Si O O Si Si O O O Si O O Si Si Si Si O O O Si Si O O O O O O O O O Si O Si O O O O O O Si Si Si O Si O Si O Si O O Si O Si Si O O O O O O O Hf O O O Hf O O O Hf O O O O Hf Hf Hf O Hf Hf Hf O Hf Hf O Hf O Hf Hf O O O Hf Hf O O O O O Hf O O O Hf O O O Hf Hf O Hf O Hf Hf O O O O O O O O O Hf O O O O O O O O O O Yb Mo Mo O Mo Yb O O O O O Yb O O O O Mo O O O Yb O O", "tags": "00101011101100111000011000001111010101111000110011001100011111110000110021212221121112122211212111211121221221111212221222212111111222112222121211111111111111111111111111", "positions_angstrom": [[1.993, 1.491, 8.989], [4.124, 2.274, 7.592], [1.695, 10.212, 11.899], [9.264, 4.665, 6.068], [8.887, 9.12, 10.445], [5.684, 2.677, 5.561], [4.468, 10.158, 9.651], [3.964, 4.389, 11.032], [8.017, 1.004, 10.229], [8.797, 4.752, 7.622], [7.25, 9.137, 12.484], [1.043, 5.928, 10.07], [2.145, 7.383, 8.052], [10.11, 0.345, 8.744], [6.423, 5.794, 10.485], [9.788, 10.002, 12.81], [4.798, 5.662, 10.625], [0.971, 0.713, 7.981], [4.201, 2.12, 5.986], [4.209, 0.537, 5.624], [8.827, 8.846, 6.077], [4.988, 3.224, 11.699], [8.68, 10.328, 9.354], [0.707, 1.694, 6.699], [6.186, 9.282, 6.057], [2.077, 8.446, 6.819], [9.853, 7.606, 6.387], [4.667, 9.713, 6.445], [4.186, 1.735, 11.88], [4.8, 8.321, 12.547], [8.456, 5.242, 14.186], [6.77, 4.921, 9.14], [0.854, 7.152, 9.017], [9.668, 6.231, 13.619], [7.365, 2.613, 7.691], [7.18, 5.194, 11.726], [4.688, 10.034, 8.033], [0.811, 8.486, 9.968], [2.019, 7.538, 11.98], [9.205, 7.489, 12.694], [3.289, 9.148, 10.125], [10.065, 7.369, 8.013], [2.804, 2.816, 5.413], [7.881, 3.848, 8.609], [4.147, 1.122, 10.366], [8.822, 2.199, 10.973], [1.689, 9.894, 7.424], [1.978, 3.761, 7.69], [0.255, 5.526, 12.602], [6.594, 7.392, 10.553], [3.549, 8.567, 6.144], [7.71, 10.076, 8.081], [1.975, 8.87, 11.003], [1.47, 6.013, 11.663], [2.926, 2.761, 8.559], [8.186, 3.61, 5.394], [1.425, 3.113, 6.305], [5.797, 9.721, 10.411], [8.787, 8.921, 12.068], [8.154, 2.536, 12.368], [6.029, 8.579, 11.542], [10.36, 1.64, 11.214], [4.669, 0.738, 13.013], [0.406, 0.666, 12.37], [9.304, 6.249, 5.651], [7.235, 2.443, 6.069], [7.643, 9.903, 6.47], [7.726, 0.898, 5.778], [8.807, 3.382, 9.853], [3.321, 3.649, 9.8], [0.268, 4.088, 5.734], [0.856, 7.983, 5.836], [8.481, 4.754, 24.553], [3.984, 1.315, 20.772], [1.936, 3.001, 24.177], [1.582, 2.611, 19.295], [8.478, 1.255, 24.549], [0.465, 10.002, 22.792], [9.851, 8.252, 23.078], [9.527, 2.976, 18.782], [6.445, 2.206, 14.767], [0.463, 3.004, 22.79], [1.13, 6.314, 16.564], [1.051, 1.103, 17.003], [9.746, 4.718, 20.818], [3.188, 10.009, 22.594], [4.337, 8.053, 21.026], [1.937, 10.002, 24.179], [1.937, 6.501, 24.173], [7.188, 6.502, 24.181], [4.3, 9.029, 16.14], [3.126, 3.198, 20.569], [4.603, 8.254, 23.075], [3.415, 9.712, 20.411], [3.231, 8.254, 24.545], [5.334, 1.265, 18.917], [2.509, 9.813, 17.098], [8.813, 2.764, 16.082], [7.184, 3.001, 24.178], [1.307, 6.503, 18.836], [8.431, 3.148, 20.492], [0.488, 4.553, 19.097], [0.788, 1.253, 24.605], [1.826, 4.404, 17.375], [3.232, 4.751, 24.543], [9.851, 1.252, 23.078], [0.017, 1.092, 19.091], [6.04, 8.256, 24.606], [5.713, 3.001, 22.787], [5.241, 10.011, 19.556], [1.85, 8.227, 20.65], [9.709, 8.028, 20.988], [2.538, 2.562, 17.36], [3.19, 6.504, 22.589], [8.423, 0.086, 15.36], [5.716, 6.504, 22.791], [4.598, 1.251, 23.078], [0.79, 4.755, 24.603], [9.643, 9.94, 18.677], [8.439, 10.002, 22.594], [7.186, 10.002, 24.177], [9.849, 4.753, 23.078], [8.482, 8.252, 24.551], [5.731, 4.597, 19.099], [0.79, 8.25, 24.604], [2.999, 6.595, 20.397], [0.332, 8.383, 19.242], [10.036, 5.351, 17.377], [6.643, 4.447, 17.412], [4.155, 3.185, 18.708], [6.566, 2.692, 19.808], [8.438, 6.502, 22.595], [0.466, 6.502, 22.784], [6.039, 4.752, 24.602], [9.652, 1.49, 20.878], [1.917, 4.818, 20.592], [4.602, 4.752, 23.073], [6.037, 1.252, 24.604], [3.184, 2.998, 22.59], [3.23, 1.254, 24.553], [4.464, 4.706, 20.918], [8.435, 3.006, 22.593], [0.971, 8.365, 17.138], [5.718, 10.003, 22.785], [6.726, 1.112, 17.43], [0.631, 1.407, 13.766], [2.806, 2.444, 12.534], [0.13, 0.11, 15.228], [4.468, 7.433, 17.209], [2.982, 3.628, 14.036], [1.666, 10.256, 19.227], [8.229, 6.882, 20.472], [8.344, 4.88, 16.346], [7.326, 5.159, 20.248], [3.728, 0.893, 17.65], [2.722, 4.964, 11.966], [3.44, 8.513, 18.457], [10.425, 6.712, 14.988], [3.951, 9.554, 13.982], [3.269, 6.519, 16.269], [4.545, 4.368, 14.04], [4.429, 6.216, 18.788], [9.007, 7.077, 18.892], [7.56, 1.523, 15.906], [3.122, 2.494, 15.419], [2.092, 9.805, 15.097], [6.096, 7.1, 16.826], [6.874, 3.87, 13.177], [6.943, 7.933, 20.44], [1.82, 4.747, 14.662]]}, "structure_after_r2SCAN": {"cell_angstrom": [10.5, 10.5, 30.0], "elements": "O O O Si O O Si Si O O O O O O Si O O Si Si O O O Si O O Si Si Si Si O O O Si Si O O O O O O O O O Si O Si O O O O O O Si Si Si O Si O Si O Si O O Si O Si Si O O O O O O O Hf O O O Hf O O O Hf O O O O Hf Hf Hf O Hf Hf Hf O Hf Hf O Hf O Hf Hf O O O Hf Hf O O O O O Hf O O O Hf O O O Hf Hf O Hf O Hf Hf O O O O O O O O O Hf O O O O O O O O O O Yb Mo Mo O Mo Yb O O O O O Yb O O O O Mo O O O Yb O O", "tags": "00101011101100111000011000001111010101111000110011001100011111110000110021212221121112122211212111211121221221111212221222212111111222112222121211111111111111111111111111", "positions_angstrom": [[1.993, 1.491, 8.989], [4.124, 2.274, 7.592], [1.746, 10.225, 11.786], [9.264, 4.665, 6.068], [8.925, 9.092, 10.405], [5.684, 2.677, 5.561], [4.524, 10.135, 9.637], [4.034, 4.389, 10.989], [8.074, 0.989, 10.285], [8.797, 4.752, 7.622], [7.343, 9.068, 12.442], [1.059, 5.918, 10.065], [2.145, 7.383, 8.052], [10.11, 0.345, 8.744], [6.443, 5.786, 10.45], [9.878, 10.025, 12.733], [4.813, 5.696, 10.577], [0.971, 0.713, 7.981], [4.201, 2.12, 5.986], [4.209, 0.537, 5.624], [8.827, 8.846, 6.077], [5.08, 3.232, 11.616], [8.688, 10.328, 9.351], [0.707, 1.694, 6.699], [6.186, 9.282, 6.057], [2.077, 8.446, 6.819], [9.853, 7.606, 6.387], [4.667, 9.713, 6.445], [4.33, 1.724, 11.794], [4.941, 8.196, 12.448], [8.497, 5.377, 14.165], [6.753, 4.887, 9.126], [0.854, 7.152, 9.017], [9.783, 6.239, 13.62], [7.365, 2.613, 7.691], [7.159, 5.22, 11.729], [4.688, 10.034, 8.033], [0.851, 8.479, 9.969], [2.082, 7.509, 11.956], [9.388, 7.537, 12.721], [3.372, 9.107, 10.124], [10.065, 7.369, 8.013], [2.804, 2.816, 5.413], [7.881, 3.848, 8.609], [4.215, 1.118, 10.289], [8.875, 2.219, 10.987], [1.689, 9.894, 7.424], [1.978, 3.761, 7.69], [0.339, 5.497, 12.606], [6.698, 7.376, 10.415], [3.549, 8.567, 6.144], [7.71, 10.076, 8.081], [2.043, 8.846, 10.982], [1.537, 5.988, 11.643], [2.926, 2.761, 8.559], [8.186, 3.61, 5.394], [1.425, 3.113, 6.305], [5.873, 9.709, 10.377], [8.896, 8.916, 12.029], [8.25, 2.583, 12.393], [6.152, 8.526, 11.444], [10.434, 1.713, 11.226], [4.876, 0.711, 12.877], [0.511, 0.684, 12.316], [9.304, 6.249, 5.651], [7.235, 2.443, 6.069], [7.643, 9.903, 6.47], [7.726, 0.898, 5.778], [8.812, 3.377, 9.845], [3.342, 3.65, 9.787], [0.268, 4.088, 5.734], [0.856, 7.983, 5.836], [8.926, 4.315, 24.301], [4.424, 0.895, 20.529], [2.382, 2.562, 23.925], [2.01, 2.183, 19.093], [8.923, 0.816, 24.297], [0.91, 9.564, 22.54], [10.296, 7.813, 22.826], [9.961, 2.517, 18.557], [6.617, 2.111, 14.63], [0.908, 2.565, 22.538], [1.479, 5.926, 16.394], [1.461, 0.727, 16.852], [10.181, 4.271, 20.574], [3.633, 9.57, 22.342], [4.776, 7.63, 20.783], [2.382, 9.563, 23.927], [2.382, 6.062, 23.921], [7.633, 6.063, 23.929], [4.731, 8.672, 16.026], [3.536, 2.782, 20.346], [5.048, 7.815, 22.824], [3.885, 9.294, 20.175], [3.676, 7.815, 24.293], [5.754, 0.888, 18.686], [2.924, 9.421, 16.94], [8.902, 3.189, 15.777], [7.629, 2.562, 23.926], [1.699, 6.114, 18.623], [8.876, 2.707, 20.259], [0.905, 4.126, 18.854], [1.233, 0.814, 24.353], [2.255, 4.015, 17.218], [3.676, 4.312, 24.292], [10.296, 0.813, 22.826], [0.453, 0.674, 18.876], [6.485, 7.817, 24.354], [6.158, 2.562, 22.536], [5.669, 9.607, 19.254], [2.292, 7.82, 20.444], [10.151, 7.534, 20.707], [2.954, 2.177, 17.183], [3.635, 6.065, 22.338], [8.925, 0.345, 15.307], [6.161, 6.065, 22.539], [5.044, 0.812, 22.826], [1.235, 4.316, 24.351], [10.09, 9.512, 18.488], [8.884, 9.564, 22.342], [7.631, 9.563, 23.926], [10.294, 4.314, 22.826], [8.926, 7.813, 24.299], [6.151, 4.159, 18.968], [1.235, 7.811, 24.352], [3.432, 6.194, 20.159], [0.802, 7.988, 19.035], [10.463, 4.952, 17.19], [7.039, 4.23, 17.288], [4.577, 2.786, 18.504], [6.986, 2.286, 19.646], [8.883, 6.063, 22.343], [0.911, 6.063, 22.532], [6.484, 4.313, 24.35], [10.105, 1.061, 20.659], [2.363, 4.414, 20.316], [5.047, 4.313, 22.822], [6.482, 0.813, 24.352], [3.629, 2.559, 22.338], [3.675, 0.815, 24.301], [4.874, 4.29, 20.701], [8.88, 2.567, 22.342], [1.418, 8.0, 16.959], [6.162, 9.564, 22.533], [7.149, 1.093, 17.26], [0.861, 1.284, 13.756], [2.936, 2.391, 12.464], [0.509, -0.195, 15.088], [4.922, 7.035, 17.009], [3.156, 3.574, 13.936], [2.112, 9.839, 19.023], [8.641, 6.441, 20.225], [8.556, 5.357, 16.39], [7.759, 4.722, 20.088], [4.154, 0.525, 17.396], [2.788, 4.932, 11.956], [3.85, 8.072, 18.272], [10.535, 6.602, 15.035], [4.436, 9.502, 13.951], [3.68, 6.166, 16.114], [4.7, 4.354, 13.973], [4.924, 5.838, 18.575], [9.253, 6.645, 18.557], [7.91, 1.738, 15.75], [3.385, 2.354, 15.219], [2.545, 9.573, 14.948], [6.563, 6.703, 16.489], [7.042, 3.938, 13.256], [7.35, 7.494, 20.297], [1.956, 4.646, 14.638]]}, "run_times": ["melt and quench of 2 cells with the learned potential PET-MAD, 64 runs (170 atoms): 2,215 to 4,688 s each on 4 vCPUs (AMD EPYC, Intel Xeon).", "r²SCAN relaxation in VASP, 128 runs (170 atoms): 1,305 to 7,396 s each on 16 vCPUs (AMD EPYC, Intel Xeon).", "HSE06 single point in VASP, 4 runs (170 atoms): 1,923 to 3,424 s each on 16 vCPUs (AMD EPYC, Intel Xeon)."]}